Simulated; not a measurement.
{"formula": "MgZn5Ga2", "space_group": "Immm", "property": "electric field gradients and quadrupole couplings", "method": {"name": "r²SCAN", "program": "dft", "known_error": "In our tests on 74 crystals, 83 quadrupole couplings of various elements lay typically 10% from the measured ones, and within 25% four times in five, though small ones can be far off."}, "notes": ["The gradients are for atoms at rest. Vzz is the tensor's principal value of largest size. A coupling is the size of eQVzz/h, for the isotope's tabulated quadrupole moment Q (Stone, IAEA, INDC(NDS)-0833, 2021). A site's number counts its element's sites in the structure's order."], "caution": "Some of these results are doubtful; see the notes after them.", "structure": {"cell": {"a": 3.824, "b": 7.313, "c": 9.558}, "sites": [["Mg", "2a", 0, 0, 0], ["Zn", "2d", 0.5, 0, 0.5], ["Zn", "8l", 0, 0.1863, 0.3634], ["Ga", "4j", 0.5, 0, 0.2326]], "relaxed_in": "r²SCAN", "starting_structure": "a calculated one from the Alexandria database"}, "values": {"sites": {"Mg": {"Vzz_1e21_V_per_m2": 0.73, "asymmetry": 0.27, "isotope": "25Mg", "quadrupole_coupling_size_MHz": 3.52, "highest_NQR_line_MHz": 1.04}, "Zn1": {"Vzz_1e21_V_per_m2": -2.61, "asymmetry": 0.67, "isotope": "67Zn", "quadrupole_coupling_size_MHz": 7.71, "highest_NQR_line_MHz": 2.15}, "Zn2": {"Vzz_1e21_V_per_m2": -2.52, "asymmetry": 0.27, "isotope": "67Zn", "quadrupole_coupling_size_MHz": 7.44, "highest_NQR_line_MHz": 2.2}, "Ga": {"Vzz_1e21_V_per_m2": -3.71, "asymmetry": 0.76, "Vzz_axis": "along b", "isotope": "69Ga", "quadrupole_coupling_size_MHz": 15.4, "highest_NQR_line_MHz": 8.39}}}, "ground_state": {"method": "r²SCAN", "program": "dft", "energy_above_hull_meV_per_atom": 80, "magnetic_order": "none"}, "notes_on_the_results": {"notes": ["By Löwdin's projections, Ga's p orbital along the axis of Vzz holds 1.24 electrons, and the two across it 1.16 each on average. These counts move charge from anions to cations, so they compare only between sites with like neighbours, and to about 0.03 electron. In our tests an imbalance of under 0.2 electron followed the gradient poorly.", "At Mg, Zn1 and Zn2, a coarser mesh of k-points may change the gradient by up to a quarter, or by 0.04 × 10²¹ V/m² where it is small."]}, "run_times": {"this_property": ["r²SCAN single point with electric field gradients, 2 runs (8 atoms): 10 s (1,728 k-points) and 34 s (3,024 k-points) on 16 vCPUs (AMD EPYC).", "r²SCAN single point (8 atoms, 640 k-points): 23 s on 4 vCPUs (AMD EPYC).", "Together these used 13 vCPU-minutes."]}}